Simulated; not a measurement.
{"formula": "PuZrF6", "space_group": "Fm-3m", "property": "band gap", "method": {"name": "HSE06, without phonons or spin–orbit coupling", "program": "dft", "known_error": "We have no test on such magnets, and in our tests on four magnetic dioxides of actinides HSE06 missed the measured gap by 0.3 eV on average."}, "notes": ["HSE06 with spin–orbit coupling isn't set up here for magnets.", "Spin–orbit coupling, which is left out, splits a partly filled f shell, and may change this gap markedly.", "The remaining notes are on the crystal's structure and ground state.", "A partly filled 5f shell has several states in r²SCAN, and a calculation can end in one that is up to 0.1 eV per atom above the lowest, with another gap and another ranking of the magnetic orders. In our tests, r²SCAN's volumes for metals with moments on plutonium ran from 6% too small to 10% too large.", "The ground state's moments on plutonium are the spins alone, without the orbital moments that spin–orbit coupling brings. The real moments on plutonium, and their order, may be quite different, and in many such metals they vanish.", "DFT can miss strong correlation in the 5f bands of plutonium, so the real states at the Fermi level may be quite different.", "Without a U, r²SCAN can turn an insulating oxide or halide with moments into a metal.", "r²SCAN can give a metal moments that are too large, or that the real one lacks, and can choose the wrong order."], "caution": "Some of these results are doubtful; see the notes after them.", "structure": {"cell": {"a": 8.909}, "sites": [["Pu", "4a", 0, 0, 0], ["Zr", "4b", 0.5, 0.5, 0.5], ["F", "24e", 0.2707, 0, 0]], "relaxed_in": "r²SCAN", "starting_structure": "a calculated one from the Alexandria database"}, "values": {"band_gap_eV": 0.66, "gap_type": "direct", "valence_top_at": "Γ", "conduction_bottom_at": "Γ", "least_direct_gap_eV": 0.66, "band_gap_with_spin_orbit_eV": null}, "ground_state": {"method": "r²SCAN", "program": "dft", "energy_above_hull_meV_per_atom": 163, "band_gap_eV": 0.0, "band_gap_with_spin_orbit_eV": 0.0, "magnetic_order": "ferromagnetic", "kind_of_order_is_decided_in_this_method": false}, "notes_on_the_results": {"notes": ["Both edges belong to the majority spin.", "HSE06's state is the lower of two that were found with the d or f orbitals filled differently, by 6 meV per atom.", "The structure was relaxed as a metal's, since r²SCAN leaves it no gap.", "The remaining notes are on the crystal's structure and ground state.", "The magnetic order is undecided, since the lowest states are too close to rank with confidence.", "A distortion to a lower symmetry strains the crystal by up to 0.5%, which is averaged out in the structure that is given.", "Spin–orbit coupling takes the ground state's density of states at the Fermi level from 0.26 to 0.35 per eV per atom."]}, "run_times": {"this_property": ["HSE06 single point with band energies, 3 runs (8 atoms, 5×5×5 k-mesh, spin-polarised): from 2.3 min (bands at 4 k-points) to 6.0 min (bands at 7 k-points) on 16 vCPUs, summing to 11 min.", "PBEsol+U single point, 2 runs (8 atoms, 16 k-points, spin-polarised): 12 to 13 s each on 4 vCPUs (Intel Xeon).", "PBEsol+U search for the lowest filling of the orbitals (8 atoms, 16 k-points, spin-polarised, light settings): 49 s on 4 vCPUs (Intel Xeon).", "Together these used 3.1 vCPU-hours."]}}